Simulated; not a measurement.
{"formula": "Y4Cu2ZnAl", "space_group": "R-3m", "property": "Bader charges", "method": {"name": "r²SCAN, with Bader's analysis of the density", "program": "our DFT code", "known_error": "In our tests on over 100 crystals, our DFT code's and VASP's mean charges of an element differed by 0.01 e in the median, and by about 0.3 e at most, in perchlorates, where our DFT code's match a calculation with all the electrons."}, "notes": ["A Bader charge is not an oxidation state: in a salt it's usually smaller, and in an alloy it also counts how the atoms share the space.", "Our own script averages the atoms' charges, and gives any maximum of the density on a bond between two like atoms of a non-metal or metalloid to those atoms.", "Electrons between the atoms, as in an electride, count as an atom's unless the density has a maximum there."], "structure": {"cell": {"a": 5.009, "c": 24.477}, "sites": [["Y", "6c", 0, 0, 0.1228], ["Y", "6c", 0, 0, 0.3729], ["Cu", "6c", 0, 0, 0.2466], ["Zn", "3a", 0, 0, 0], ["Al", "3b", 0, 0, 0.5]], "relaxed_in": "r²SCAN", "starting_structure": "a calculated one from the Alexandria database"}, "values": {"mean_charges_e": {"Y": 1.49, "Cu": -1.39, "Zn": -1.66, "Al": -1.55}, "mean_basin_volumes_Å3": {"Y": 17.2, "Cu": 25.3, "Zn": 28.0, "Al": 29.8}}, "ground_state": {"method": "r²SCAN", "program": "our DFT code", "energy_above_hull_meV_per_atom": 48, "magnetic_order": "none"}, "run_times": {"this_property": ["Our DFT code, r²SCAN single point with Bader charges (8 atoms, 500 k-points): 14 s on 4 vCPUs (AMD EPYC)."]}}